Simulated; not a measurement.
{"formula": "SrCuScSe2S", "space_group": "Cmcm", "property": "effective masses", "method": {"name": "r²SCAN without spin–orbit coupling or phonons, as the bare bands' conductivity masses, averaged over each edge's carriers at 300 K", "program": "The DFT code and BoltzTraP2 26.3.1", "known_error": "In our tests against HSE06 with spin–orbit coupling, r²SCAN's mean masses were 8% off for the electrons of 12 semiconductors and 13% off for the holes of nine, which were mostly too light."}, "notes": ["A carrier's mass is the harmonic mean over directions.", "The distance to the next band is the least at one k-point, among the states within 0.1 eV of the edge.", "Coordinates of k are in the reciprocal axes of the conventional cell.", "The remaining notes are on the crystal's structure and ground state.", "r²SCAN puts Cu's and Ag's filled d levels too high, so such a compound's gap is typically 0.6 to 1.1 eV too narrow, and can close."], "values": {"electron_mass_mₑ": 0.68, "electron_masses_by_direction_mₑ": {"along a": 0.41, "along b": 0.89, "along c": 1.2}, "electron_density_of_states_mass_mₑ": 0.72, "effective_density_of_conduction_states_at_300_K_per_cm3": 1.5e+19, "conduction_bottom_at": "zone-boundary point k = (0, 1, 0)", "distance_to_the_next_conduction_band_eV": 0.26, "hole_mass_mₑ": 0.65, "hole_masses_by_direction_mₑ": {"along a": 0.32, "along c": 1.3, "along b": 1.3}, "hole_density_of_states_mass_mₑ": 0.75, "effective_density_of_valence_states_at_300_K_per_cm3": 1.6e+19, "valence_top_at": "Γ", "distance_to_the_next_valence_band_eV": 0.08}, "structure": {"cell": {"a": 3.935, "b": 13.292, "c": 9.914}, "sites": [["Sr", "4c", 0, 0.2606, 0.25], ["Cu", "4c", 0, 0.5253, 0.25], ["Sc", "4a", 0, 0, 0], ["Se", "8f", 0, 0.3635, 0.5564], ["S", "4c", 0, 0.9319, 0.25]], "relaxed_in": "r²SCAN", "starting_structure": "a calculated one from the Open Quantum Materials Database"}, "ground_state": {"method": "r²SCAN", "program": "dft", "energy_above_hull_meV_per_atom": 0, "magnetic_order": "none"}, "run_times": {"this_property": ["r²SCAN single point with band energies, 5 runs (12 atoms, 96 k-points): from 12 s (bands at 66 k-points) to 26 s (bands at 320 k-points) on 16 vCPUs (AMD EPYC), summing to 96 s.", "r²SCAN single point with band energies (12 atoms, 96 k-points, bands at 4 k-points): 15 s on 4 vCPUs (AMD EPYC).", "BoltzTraP2, band interpolation and Boltzmann transport (12 atoms, 6 bands, 420 irreducible k-points): 19 s on 4 vCPUs (AMD EPYC).", "Together these used 28 vCPU-minutes."]}}